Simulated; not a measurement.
{"molecule": "SnOI2", "what": "The cross section and rate for the ionisation of diiodooxotin by electrons, with its polarisability, in the gas", "formula": "I2OSn", "about": "Each species is calculated as one molecule in vacuum, in its lowest form found. Molecules are chosen to fill series, and some have never been made.", "series": ["The ions of MOI2, in the gas", "The ions of Sn(O)X2, in the gas", "The ions of SnOIₙ, in the gas"], "method": {"structure": "The lowest form found of the neutral, a singlet, from starts that the learned potential OrbMol-v2 proposed. It was relaxed in ωB97X-D3(BJ), in PySCF.", "cross_section": "The binary-encounter-Bethe (BEB) model of Kim and Rudd (Phys. Rev. A 50, 3954), a formula with no fitted constant, on the binding and kinetic energies of Hartree–Fock orbitals from PySCF 2.15.1. Those are in def2-TZVP. The level with the largest share (84%) of the orbital that ωB97X-D3(BJ)'s ion lacks is moved to ωB97M-V's vertical ionisation energy, as is any that lies above that, and the others keep Hartree–Fock's energies, which are often too deep. The rates depend strongly on those levels, so they're rougher than the peak. It's the total over all the ions that a collision gives, but leaves out excitation followed by autoionisation. Orbitals of like energies are listed together. Atoms beyond Ne have that basis uncontracted, and SBKJC core potentials, after Huo and Kim (Chem. Phys. Lett. 319, 576). Ionisation from those cores is left out.", "on_G₀W₀'s_levels": "The same sum, on ωB97X-D3(BJ)'s orbitals in that basis, with their binding energies from PySCF's G₀W₀ (density-fitted, by analytic continuation), and with no level moved. Each estimates a band of the photoelectron spectrum, without spin–orbit coupling, though beyond about 20 eV a real band often breaks up into satellites. Levels that DFT puts deeper than 40 eV only keep DFT's energies, and are marked so. A level's make-up is Löwdin's, in the free atoms' orbitals.", "dipole_and_polarisability": "ωB97M-V without its VV10 term, in PySCF, with all electrons in x2c-TZVPPall and diffuse functions. The polarisability is the electronic part alone, from the dipole in small static fields."}, "checks_against_measurements": ["On 13 measured peak cross sections of main-group molecules (etchants, CO2 and halides of Si, Ga, Ge and Sn), BEB on Hartree–Fock's levels is off by a mean of 1.54 Å² (20.6%), and it misses the limits that were set beforehand (20% in values, 50% in their differences, and 85% of those with the right sign). Its mean signed error is -9.8%, and its largest is 3.71 Å². Its differences between related molecules are 38% off, and 10 of the 11 that are clearly not zero have the right sign. On those 13, BEB on G₀W₀'s levels is off by 22.7%, and misses the limits too. On 7 more (alcohols, oxides of nitrogen and C2H2), which are too few to judge, the two are off by 12.5% and 20.6%, or 16.1% and 19.5% with a rough value for SiMe4.", "The rates, and the cross sections away from the peak, aren't checked.", "On 240 measured photoelectron bands up to 20 eV, of 50 small closed-shell molecules with no metal (matched in order), G₀W₀ is off by a mean of 0.24 eV (1.6%) and at most 1.0 eV, which passes the limit of 3% that was set beforehand. On 58 measured first bands of closed shells, many with heavy atoms, G₀W₀ is off by a mean of 0.15 eV (1.3%) and at most 0.5 eV, which passes the limit of 3% that was set beforehand. Radicals' aren't checked.", "On 16 measured polarisabilities (of hydrides, halides, three metallocenes and OsO4), ωB97M-V is off by a mean of 0.31 Å³ (3.6%), which passes the limit of 6% that was set beforehand, as do its trends. It had no case like this one, so this counts as unchecked."], "vertical_ionisation_energy_eV": {"ωB97M-V": 9.39, "PBE0-D3(BJ)": 9.3, "r²SCAN-D4": 9.37, "B2GP-PLYP-D3(BJ)": 9.6, "CCSD(T)": 9.59}, "Hartree–Fock_orbitals_[binding_eV,kinetic_eV,electrons]": [[10.9, 13.9, 2], [11.2, 13.1, 2], [11.2, 22.4, 2], [11.2, 35.5, 2], [11.4, 44.4, 2, "moved to the ionisation energy"], [12.2, 27.3, 2], [12.6, 31.1, 2], [13.3, 24.9, 2], [16.7, 17.5, 2], [25.1, 10.3, 2], [25.7, 9.7, 2], [32.3, 73.9, 2], [558.3, 794.8, 2]], "BEB_cross_section_Å²": {"10 eV": 0.0752, "12 eV": 0.801, "15 eV": 3.29, "20 eV": 6.95, "30 eV": 11.2, "50 eV": 14.1, "70 eV": 14.3, "100 eV": 13.4, "200 eV": 10.1, "500 eV": 5.69, "1000 eV": 3.39}, "its_peak": {"eV": 62, "Å²": 14.4}, "BEB_rate_coefficient_for_Maxwellian_electrons_m³_per_s": {"kT = 2 eV": {"value": 4.9e-16, "with_the_methods'_highest_and_lowest_ionisation_energies": [4.7e-16, 5e-16]}, "kT = 3 eV": {"value": 4e-15, "with_the_methods'_highest_and_lowest_ionisation_energies": [3.9e-15, 4e-15]}, "kT = 5 eV": {"value": 2.5e-14, "with_the_methods'_highest_and_lowest_ionisation_energies": [2.4e-14, 2.5e-14]}, "kT = 10 eV": {"value": 1.2e-13, "with_the_methods'_highest_and_lowest_ionisation_energies": [1.2e-13, 1.2e-13]}}, "on_G₀W₀'s_levels": {"G₀W₀_levels_[binding_eV,kinetic_eV,electrons,make-up]": [[9.8, 52.3, 2, "82% O 2p"], [10.0, 44.7, 2, "69% O 2p, 26% I 5p"], [10.5, 14.2, 2, "99% I 5p"], [10.7, 13.2, 2, "99% I 5p"], [10.7, 25.5, 2, "73% I 5p, 25% O 2p"], [11.5, 18.0, 2, "64% I 5p, 21% Sn 5p"], [11.8, 31.9, 2, "45% I 5p, 39% O 2p"], [12.4, 17.2, 2, "64% I 5p"], [15.6, 17.5, 2, "36% I 5p, 35% Sn 5s"], [21.9, 10.5, 2, "88% I 5s"], [22.4, 10.4, 2, "80% I 5s"], [26.7, 73.6, 2, "81% O 2s"], [522.1, 794.0, 2, "100% O 1s", "DFT's"]], "BEB_cross_section_Å²": {"10 eV": 0.0156, "12 eV": 1.17, "15 eV": 4.07, "20 eV": 8.06, "30 eV": 12.7, "50 eV": 15.7, "70 eV": 15.7, "100 eV": 14.6, "200 eV": 10.9, "500 eV": 6.13, "1000 eV": 3.64}, "its_peak": {"eV": 60, "Å²": 15.9}, "BEB_rate_coefficient_for_Maxwellian_electrons_m³_per_s": {"kT = 2 eV": 6.2e-16, "kT = 3 eV": 4.9e-15, "kT = 5 eV": 2.9e-14, "kT = 10 eV": 1.3e-13}, "agreement": "Its first level, at 9.84 eV, is 4% above ωB97M-V's vertical ionisation energy without its spin–orbit shift. Its peak is 10% above that on Hartree–Fock's levels, and its rate at kT = 3 eV is 23% above theirs."}, "in_ωB97M-V": {"dipole_moment_D": 3.84, "mean_polarisability_Å³": 17.1}, "atoms_in_ωB97X-D3(BJ)_Å": "Sn 0.000 0.000 0.000; O -0.514 -1.629 -0.602; I -0.813 2.305 -0.897; I 1.685 0.467 1.930", "run_times": ["ωB97X-D3(BJ) relaxations of a neutral species, with its vibrations, and its single points in four functionals and with spin–orbit coupling, and its ions at that structure, its Hartree–Fock orbitals and its dipole in small fields, in PySCF (4 atoms): 461 s on 8 vCPUs (AMD EPYC).", "ωB97X-D3(BJ) single points of a neutral and its cation, with the neutral's Hartree–Fock orbitals and G0W0 levels, in PySCF (4 atoms): 42 s on 4 vCPUs (Intel Xeon)."]}